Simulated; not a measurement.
{"formula": "Ba5In4Te4S7", "space_group": "Imm2", "property": "the gap and the moments in HISS, a hybrid with two range separations", "method": {"name": "a middle-range hybrid, starting from the crystal as relaxed in r²SCAN+rVV10", "program": "dft", "run_in": "HISS", "in_general": "HISS has exact exchange only at middle range (Lucero et al., 2012). Spin–orbit coupling and zero-point motion are left out. Allowing for those, in our tests it usually beat HSE06 in main-group semiconductors above 1.5 eV (tetrahedral ones mostly within 0.3), copper and silver halides, and wide-gap ionic crystals, though there it stays too narrow. Narrower gaps were too wide, and transition-metal oxides' by up to 3 eV. The DFT code gives the levels and the moments, and our own scripts find the band edges among them.", "caveats": ["Spin–orbit coupling, which is left out, may narrow this gap. In our tests on 257 tellurides, pooled over methods from PBE and r²SCAN to hybrids and G₀W₀, it took 0.2 eV off the gap in the median, and up to 0.6.", "The authors of HISS fitted its three parameters partly to the band gaps of a small set of solids, and this crystal may have been among them."]}, "notes": ["The DFT code calculated the crystal as relaxed in r²SCAN+rVV10, with no atom moved, in HISS, which has exact exchange only at middle range, on PBE: at most 36%, where two electrons are 0.8 Å apart, and none where they meet or are far apart."], "values": {"band_gap_by_HISS_in_eV": 2.39, "excess_of_the_least_direct_gap_over_the_band_gap_by_HISS_in_eV": 0}, "structure": {"cell": {"a": 4.391, "b": 39.104, "c": 7.361}, "sites": [["Ba", "2a", 0, 0, 0], ["Ba", "4d", 0, 0.1134, 0.1506], ["Ba", "4d", 0, 0.1846, 0.6505], ["In", "4d", 0, 0.302, 0.6298], ["In", "4d", 0, 0.4458, 0.0092], ["Te", "4d", 0, 0.0893, 0.6524], ["Te", "4d", 0, 0.2407, 0.0633], ["S", "2b", 0, 0.5, 0.1831], ["S", "4d", 0, 0.3418, 0.8835], ["S", "4d", 0, 0.3474, 0.3977], ["S", "4d", 0, 0.4476, 0.6744]], "relaxed_in": "r²SCAN+rVV10", "starting_structure": "a measured one from the Crystallography Open Database"}, "notes_on_the_results": {"notes": ["Band gap (HISS): 2.39 eV, direct, at Γ. The valence bands are as high at the zone-boundary point k = (0, 1, 0), to within 0.01 eV. Spin–orbit coupling, which is left out, may narrow this gap. In our tests on 257 tellurides, pooled over methods from PBE and r²SCAN to hybrids and G₀W₀, it took 0.2 eV off the gap in the median, and up to 0.6. r²SCAN+rVV10's own gap is 1.66 eV, and direct. Here k is in the reciprocal axes of the conventional cell."]}, "run_times": {"this_calculation": ["HISS single point with band energies (20 atoms, 36 k-points, bands at 3 k-points): 4.5 min on 32 vCPUs (AMD EPYC)."]}}